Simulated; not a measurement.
{"formula": "MgFeSnF6", "space_group": "C2", "property": "band gap", "method": {"name": "HSE06, without phonons or spin–orbit coupling, but for the values that name the coupling", "program": "dft", "known_error": "In our tests on 44 magnetic insulators of 3d metals, HSE06 missed the measured gap, mostly an edge of absorption, by 0.7 eV on average, and was usually too wide."}, "notes": ["The least direct gap is taken within one spin.", "Excitations within a partly filled d shell can absorb light far below this gap.", "That is with the moments along c, and is only an estimate, since a magnet's band edges may be other states in the two methods.", "Coordinates of k are in the reciprocal axes of the conventional cell.", "The remaining notes are on the crystal's structure and ground state.", "r²SCAN+U can choose the wrong magnetic order, or give one to a crystal that really has none."], "caution": "The crystal's structure or ground state is in some doubt; see the notes after the results.", "values": {"band_gap_eV": 3.74, "gap_type": "between opposite spins", "valence_top_at": "zone-boundary point k = (0, 1, 0)", "conduction_bottom_at": "zone-boundary point k = (0, 0, 0.5)", "least_direct_gap_eV": 3.87, "least_direct_gap_at": "zone-boundary point k = (0, 0, 0.5)", "band_gap_with_spin_orbit_eV": 3.71, "sizes_of_the_largest_moments_within_atomic_spheres_μB": {"Fe": 3.43}}, "structure": {"cell": {"a": 5.291, "b": 9.518, "c": 5.058, "beta": 90.66}, "sites": [["Mg", "2a", 0, 0, 0], ["Fe", "2a", 0, 0.6723, 0], ["Sn", "2b", 0, 0.3463, 0.5], ["F", "4c", 0.1392, 0.8454, 0.7853], ["F", "4c", 0.1816, 0.1454, 0.798], ["F", "4c", 0.1842, 0.5092, 0.7716]], "relaxed_in": "r²SCAN+U (U = 2.5 eV on Fe)", "starting_structure": "a calculated one from the Alexandria database"}, "ground_state": {"method": "r²SCAN+U", "program": "dft", "energy_above_hull_meV_per_atom": 68, "band_gap_eV": 3.17, "band_gap_with_spin_orbit_eV": 3.13, "magnetic_order": "ferromagnetic", "kind_of_order_is_decided_in_this_method": false}, "notes_on_the_results": {"notes": ["The valence top is in the minority spin, and the conduction bottom in the other.", "The gap with spin–orbit coupling is HSE06's, less the 0.03 eV that the coupling takes from the gap in r²SCAN+U on this structure.", "The remaining notes are on the crystal's structure and ground state.", "The magnetic order is undecided, since the lowest states are too close to rank with confidence.", "The gap depends on the order: in r²SCAN+U and on the same k-points, another state, with opposed spins and no net moment, has a gap that is 0.09 eV wider."]}, "run_times": {"this_property": ["HSE06 single point with band energies (9 atoms, 45 k-points, bands at 5 k-points, spin-polarised): 36 s on 16 vCPUs (AMD EPYC)."]}}